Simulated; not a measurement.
{"formula": "BaSrNi2O6", "space_group": "P-6m2", "property": "large polarons", "method": {"name": "r²SCAN+U (U = 2.4 eV on Ni), by Fröhlich's model and Feynman's solution of it, from the band masses, the Born charges and the vibrations at Γ", "program": "dft", "known_error": "In our tests on six simple semiconductors and halides, the electrons' coupling lay within 20% of the value that follows from measurements in five (listed by Devreese, arXiv:cond-mat/0004497) and was half of it in CuCl (whose measured phonon we took from memory), and holes, edges of d or f bands and compounds of Pb, Bi or Po weren't tested."}, "notes": ["The remaining notes are on the crystal's structure and ground state.", "In a compound of low-spin Fe, Co or Ni without moments, the gap in r²SCAN+U can be too wide as well as too narrow."], "caution": "Some of these results are doubtful; see the notes after them.", "values": {"electron_frohlich_coupling": null, "electron_polaron_binding_meV": null, "electron_polaron_mass_m_e": null, "hole_frohlich_coupling": null, "hole_polaron_binding_meV": null, "hole_polaron_mass_m_e": null, "mean_longitudinal_polar_phonon_meV": null}, "structure": {"cell": {"a": 5.527, "c": 4.759}, "sites": [["Ba", "1a", 0, 0, 0], ["Sr", "1d", "1/3", "2/3", 0.5], ["Ni", "2i", "2/3", "1/3", 0.2498], ["O", "3j", 0.5162, 0.4838, 0], ["O", "3k", 0.8164, 0.1836, 0.5]], "relaxed_in": "r²SCAN+U (U = 2.4 eV on Ni)", "starting_structure": "a calculated one, made by putting other elements into a structure from the Materials Project or the Crystallography Open Database and relaxing it with the learned potential PET-OMat"}, "ground_state": {"method": "r²SCAN+U", "program": "dft", "energy_above_hull_meV_per_atom": 21, "magnetic_order": "none"}, "notes_on_the_results": {"notes": ["A vibration at Γ is imaginary, at 38i cm⁻¹, so the crystal would distort. That vibration's kinetic energy is 49% Sr, 23% Ni and 21% O. The model can't be solved with that vibration. ε∞, which doesn't depend on the vibrations, is 5.54."]}, "run_times": {"this_property": ["r²SCAN+U DFPT Γ-point phonons, permittivity and Born charges with their ground state (10 atoms, 150 k-points, further k-points of its own for the field's response): 33 s on 16 vCPUs (AMD EPYC).", "r²SCAN+U DFPT Γ-point phonons with their ground state (10 atoms, 576 k-points): 56 s on 16 vCPUs (AMD EPYC).", "r²SCAN+U single point with band energies, 7 runs (10 atoms, 392 k-points): from 9 s (bands at 1 k-point) to 31 s (bands at 99 k-points) on 4 vCPUs (AMD EPYC), summing to 1.9 min.", "Together these used 31 vCPU-minutes."]}}